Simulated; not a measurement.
{"material": "amorphous SiO₂/largely crystalline HfO₂ with an oxide layer of 75% Nd and 25% Sr", "family": "dipole layers between amorphous silica and largely crystalline hafnia", "design": {"dopant": "Nd", "codopant": "Sr", "share": 25}, "added_cations_1e14_per_cm2": {"Nd": 5.44, "Sr": 1.81}, "method": "Learned potentials made this structure. NEP89 quenched the two films, and PET-MAD relaxed them, and then, with every mass set to 25 u, melted the middle of the stack at 5000 K, held it at 3200 K for 4.5 ps, cooled it to 1400 K in 9 ps and then to 100 K, and relaxed it. r²SCAN in our DFT code at 500 eV (PAW, Γ point, dipole correction) then relaxed it for up to 12 steps, towards 0.12 eV/Å. Atoms tagged 0 stayed where the potentials put them, and those tagged 2 moved as one body. The undoped stacks' and crystalline oxides' values were calculated beforehand in our DFT code, with the same PAW files. A threshold shift is the vacuum step of a blank, which is the same stack with a layer of HfO₂, less this stack's. The learned potential is poor for open 4f shells, so it melted La in place of Nd, and only the DFT relaxation tells the two apart. There Nd is trivalent, with its 4f electrons held in the core, so their levels are left out of the gap.", "check_against_measurements": "This method missed its check: for six elements, differences between mean shifts were 0.32 V off, where 0.25 was allowed and predicting no change gives 0.44. That supports a large change's direction, and not its size. The other quantities are unchecked. No measured shift was compared for Nd. Measured with Sr alone, in other stacks: the most negative of five caps of unknown dose (Kirsch et al., Applied Physics Letters, 2008), whose shifts were 0.25 to 0.6 V in size (Sivasubramani et al., VLSI Symposium 2007).", "limits": "There is no silicon channel, gate metal or fixed charge, and the layer was put at the interface by hand. The potentials have no explicit long-range electrostatics. PET-MAD's energies favour large dipoles more than r²SCAN's do, so it probably exaggerates differences between layers. The slab's free faces can set its gap. The melt's height is fixed by an assumed volume for each oxide, which the added thickness mostly repeats.", "note": "This is one small glass. Its step scatters from glass to glass by 0.6 to 1.2 V, depending on the layer, so only the mean of many is a prediction. A state's shares are as our DFT code divides it among the atoms, and another division would give other shares.", "caution": "Some of these results are doubtful; see the notes after them.", "zero_of_the_shifts": "The blank only adds HfO₂ to HfO₂, which should shift nothing, yet its vacuum step lies 0.26 ± 0.05 V from that of the stack with no layer, for an unknown cause. So the zero of these shifts is unsure by about that much, and those from the blank were mostly more negative than the measured ones.", "threshold_shift_of_all_cells_V": {"mean": -0.916, "standard_error": 0.079, "cells": 127, "mean_from_the_stack_with_no_layer": -0.652}, "r2SCAN": {"vacuum_step_hafnia_less_silica_eV": 0.179, "slab_gap_eV": 4.079, "highest_filled_state_shares": {"Si": 0.0, "O": 0.94, "Hf": 0.05, "Sr": 0.0, "Nd": 0.0}, "lowest_empty_state_shares": {"Si": 0.2, "O": 0.72, "Hf": 0.01, "Sr": 0.03, "Nd": 0.04}, "threshold_shift_V": -2.271, "largest_force_left_eV_per_angstrom": 0.074, "dopants": {"Nd": {"effective_coordination_number": 5.45, "oxygen_bond_angstrom": 2.395, "share_of_its_oxygens_on_Si": 0.48, "share_of_its_oxygens_on_Hf": 0.62}, "Sr": {"effective_coordination_number": 4.48, "oxygen_bond_angstrom": 2.493, "share_of_its_oxygens_on_Si": 0.6, "share_of_its_oxygens_on_Hf": 0.4}}, "Si_O_Si_bridges": 40, "oxygens_on_one_Si": 16, "O_O_bonds": 0}, "structure_from_the_learned_potentials": {"cell_angstrom": [10.5, 10.5, 29.0], "elements": "Si O Si Si Si O O O O Si O O Si O O O O O Si O O Si O O Si Si O Si O Si O O O O Si O O Si O Si O O O Si Si O Si Si Si O Si O O O Si O O O O O O O O Si O O O O O Si O O O Hf Hf Hf Hf Hf Hf O Hf O Hf O O O O O Hf Hf O O O O Hf O O O Hf O O O O O Hf O O O O Hf Hf Hf Hf O O O O O O O O Hf O Hf O O O Hf O O O O Hf O O O O Hf O Hf O O Hf O Sr Nd Nd O Nd O O O Nd O Sr O O O Nd Nd O O O", "tags": "1111011000111011111000110010011000100100011110010011110001100100001101111212212111112121222112222111121212112122121122111121122111221122222212221111111111111111111", "positions_angstrom": [[5.977, 9.175, 10.828], [5.594, 1.187, 13.537], [5.607, 4.181, 17.314], [2.294, 7.285, 9.343], [8.864, 7.868, 6.185], [10.319, 1.824, 11.741], [9.572, 9.027, 12.55], [5.533, 2.681, 6.522], [7.373, 4.471, 5.882], [2.384, 2.802, 8.738], [4.703, 9.998, 10.223], [9.233, 3.806, 10.104], [4.548, 4.967, 11.743], [10.433, 10.126, 8.413], [2.442, 8.263, 10.6], [8.689, 1.214, 9.602], [6.58, 8.118, 9.758], [3.331, 1.727, 9.572], [7.967, 7.423, 9.266], [9.747, 3.645, 5.233], [7.304, 3.575, 8.326], [9.928, 2.061, 5.614], [4.315, 4.324, 18.337], [5.612, 8.674, 12.295], [4.35, 5.27, 8.642], [6.373, 3.944, 7.033], [9.196, 7.747, 10.31], [0.784, 9.171, 7.401], [3.167, 4.187, 8.523], [1.346, 5.624, 11.433], [1.462, 5.947, 9.857], [6.188, 0.344, 5.504], [8.029, 0.079, 7.349], [1.421, 7.861, 8.086], [0.015, 3.095, 10.805], [2.064, 2.247, 7.274], [4.922, 0.519, 7.856], [6.207, 2.526, 12.942], [10.311, 8.581, 6.264], [8.949, 4.845, 6.015], [3.718, 6.763, 8.722], [8.263, 6.806, 12.748], [6.188, 2.635, 17.51], [8.509, 4.508, 8.868], [4.695, 0.879, 9.386], [1.906, 10.106, 6.718], [2.13, 1.106, 6.141], [7.368, 1.25, 10.551], [5.07, 1.144, 6.356], [5.334, 5.141, 7.374], [3.115, 8.008, 16.19], [7.213, 10.23, 11.095], [6.002, 1.714, 9.83], [7.764, 5.835, 9.373], [7.746, 10.481, 5.743], [3.649, 1.097, 5.558], [9.071, 6.394, 5.51], [4.927, 4.997, 10.161], [5.188, 6.066, 12.691], [9.815, 1.931, 7.242], [0.899, 1.515, 5.143], [3.001, 6.855, 15.042], [9.45, 4.824, 7.572], [9.256, 0.728, 8.181], [8.181, 7.773, 7.67], [7.981, 8.925, 5.303], [4.99, 3.493, 12.325], [7.445, 2.202, 11.842], [8.751, 1.072, 5.026], [9.462, 7.52, 11.971], [2.895, 5.395, 12.01], [1.039, 2.819, 9.584], [2.447, 9.094, 19.503], [7.07, 9.172, 23.545], [8.246, 7.096, 17.007], [8.82, 6.588, 22.446], [5.317, 1.337, 22.443], [3.645, 7.461, 19.533], [5.318, 6.586, 22.447], [8.724, 5.45, 15.885], [7.161, 9.331, 19.828], [10.132, 6.18, 17.985], [8.985, 0.393, 16.785], [1.437, 3.696, 19.986], [1.817, 10.467, 23.914], [7.12, 7.654, 15.46], [0.073, 5.18, 21.967], [1.929, 1.277, 20.267], [0.069, 9.175, 23.546], [1.818, 6.587, 22.45], [0.065, 10.429, 21.962], [3.598, 1.314, 18.15], [6.687, 5.378, 17.668], [3.566, 10.424, 21.959], [0.069, 3.923, 23.548], [7.07, 2.45, 22.156], [1.816, 2.773, 23.971], [4.988, 9.065, 19.766], [10.044, 4.174, 16.75], [3.939, 9.277, 15.461], [8.69, 1.555, 20.346], [8.82, 8.024, 23.973], [10.399, 0.439, 15.223], [5.318, 10.465, 23.916], [6.99, 5.746, 19.756], [0.07, 7.705, 22.156], [1.605, 3.744, 17.255], [2.931, 1.535, 15.262], [8.816, 10.466, 23.92], [3.636, 0.148, 19.805], [8.82, 1.337, 22.445], [3.569, 9.173, 23.544], [0.028, 2.004, 19.742], [1.818, 8.027, 23.974], [5.399, 1.223, 20.297], [8.882, 6.157, 20.365], [7.07, 10.423, 21.96], [3.568, 7.699, 22.158], [5.241, 6.477, 20.344], [5.1, 4.252, 15.779], [0.474, 6.801, 12.149], [2.808, 3.122, 18.648], [0.068, 2.457, 22.153], [6.938, 2.028, 19.349], [10.437, 0.646, 18.309], [7.07, 7.7, 22.156], [8.816, 5.215, 23.917], [1.838, 10.406, 15.147], [8.985, 9.051, 20.21], [1.765, 6.584, 20.126], [5.319, 2.773, 23.97], [3.565, 5.172, 21.964], [0.151, 5.3, 19.774], [6.801, 3.849, 19.788], [7.066, 5.174, 21.962], [3.568, 2.45, 22.156], [5.316, 5.214, 23.92], [3.567, 3.922, 23.547], [8.82, 2.774, 23.973], [1.816, 1.339, 22.442], [0.625, 4.236, 11.782], [5.319, 8.024, 23.97], [7.069, 3.921, 23.545], [1.818, 5.216, 23.926], [2.698, 4.177, 15.061], [0.241, 8.702, 18.924], [7.502, 9.224, 13.761], [3.685, 7.376, 17.58], [3.46, 7.968, 12.98], [7.238, 7.626, 18.715], [9.056, 2.456, 16.485], [7.389, 0.191, 18.342], [9.429, 2.351, 14.026], [7.171, 3.318, 13.975], [0.807, 10.106, 11.26], [2.025, 9.754, 13.317], [9.241, 8.836, 17.01], [9.727, 3.651, 18.841], [5.115, 1.043, 15.871], [6.824, 5.582, 14.367], [0.277, 3.854, 14.894], [7.519, 0.304, 15.405], [1.716, 8.828, 16.498]]}, "structure_after_r2SCAN": {"cell_angstrom": [10.5, 10.5, 29.0], "elements": "Si O Si Si Si O O O O Si O O Si O O O O O Si O O Si O O Si Si O Si O Si O O O O Si O O Si O Si O O O Si Si O Si Si Si O Si O O O Si O O O O O O O O Si O O O O O Si O O O Hf Hf Hf Hf Hf Hf O Hf O Hf O O O O O Hf Hf O O O O Hf O O O Hf O O O O O Hf O O O O Hf Hf Hf Hf O O O O O O O O Hf O Hf O O O Hf O O O O Hf O O O O Hf O Hf O O Hf O Sr Nd Nd O Nd O O O Nd O Sr O O O Nd Nd O O O", "tags": "1111011000111011111000110010011000100100011110010011110001100100001101111212212111112121222112222111121212112122121122111121122111221122222212221111111111111111111", "positions_angstrom": [[6.139, 9.327, 10.888], [5.992, 1.514, 13.539], [5.976, 4.807, 17.083], [2.315, 7.324, 9.34], [8.864, 7.868, 6.185], [10.302, 1.968, 11.772], [9.824, 9.28, 12.338], [5.533, 2.681, 6.522], [7.373, 4.471, 5.882], [2.384, 2.802, 8.738], [4.799, 10.041, 10.267], [9.294, 3.929, 10.084], [4.642, 5.144, 11.728], [10.433, 10.126, 8.413], [2.498, 8.354, 10.55], [8.711, 1.338, 9.548], [6.734, 8.255, 9.836], [3.314, 1.694, 9.565], [8.046, 7.47, 9.278], [9.747, 3.645, 5.233], [7.304, 3.575, 8.326], [9.928, 2.061, 5.614], [4.714, 4.917, 18.132], [5.82, 8.914, 12.391], [4.35, 5.27, 8.642], [6.373, 3.944, 7.033], [9.366, 7.798, 10.179], [0.784, 9.171, 7.401], [3.167, 4.187, 8.523], [1.425, 5.728, 11.471], [1.513, 5.992, 9.883], [6.188, 0.344, 5.504], [8.029, 0.079, 7.349], [1.421, 7.861, 8.086], [0.041, 3.202, 10.805], [2.064, 2.247, 7.274], [4.922, 0.519, 7.856], [6.443, 2.892, 12.89], [10.311, 8.581, 6.264], [8.949, 4.845, 6.015], [3.718, 6.763, 8.722], [8.37, 7.155, 12.585], [6.562, 3.256, 17.204], [8.493, 4.555, 8.866], [4.717, 0.896, 9.388], [1.906, 10.106, 6.718], [2.13, 1.106, 6.141], [7.395, 1.461, 10.494], [5.07, 1.144, 6.356], [5.334, 5.141, 7.374], [3.495, 8.585, 16.042], [7.308, 10.459, 11.109], [5.991, 1.792, 9.77], [7.756, 5.888, 9.374], [7.746, 10.481, 5.743], [3.649, 1.097, 5.558], [9.071, 6.394, 5.51], [4.961, 5.022, 10.138], [5.309, 6.321, 12.546], [9.815, 1.931, 7.242], [0.899, 1.515, 5.143], [3.339, 7.462, 14.868], [9.45, 4.824, 7.572], [9.256, 0.728, 8.181], [8.181, 7.773, 7.67], [7.981, 8.925, 5.303], [5.077, 3.717, 12.39], [7.501, 2.551, 11.643], [8.751, 1.072, 5.026], [9.638, 7.752, 11.848], [2.985, 5.542, 12.034], [1.053, 2.807, 9.604], [2.844, 9.748, 19.234], [7.486, 9.856, 23.254], [8.636, 7.649, 16.735], [9.236, 7.272, 22.155], [5.734, 2.02, 22.152], [4.037, 8.112, 19.329], [5.734, 7.269, 22.156], [9.052, 5.975, 15.625], [7.613, 9.954, 19.544], [10.55, 6.803, 17.694], [9.46, 0.934, 16.569], [1.855, 4.368, 19.748], [2.233, 11.15, 23.624], [7.468, 8.205, 15.22], [0.489, 5.863, 21.676], [2.398, 1.99, 19.952], [0.485, 9.858, 23.255], [2.234, 7.27, 22.16], [0.481, 11.112, 21.671], [4.06, 1.907, 17.856], [7.062, 6.011, 17.405], [3.983, 11.107, 21.668], [0.485, 4.606, 23.257], [7.486, 3.133, 21.865], [2.232, 3.456, 23.68], [5.406, 9.72, 19.454], [10.438, 4.76, 16.504], [4.371, 9.874, 15.465], [9.104, 2.191, 20.046], [9.236, 8.707, 23.682], [10.919, 1.077, 15.031], [5.734, 11.148, 23.625], [7.399, 6.392, 19.498], [0.486, 8.388, 21.865], [2.006, 4.253, 17.048], [3.456, 2.068, 15.045], [9.233, 11.149, 23.629], [4.065, 0.774, 19.527], [9.236, 2.021, 22.154], [3.985, 9.856, 23.253], [0.447, 2.621, 19.45], [2.234, 8.71, 23.683], [5.809, 1.911, 20.008], [9.296, 6.818, 20.079], [7.487, 11.106, 21.669], [3.984, 8.382, 21.867], [5.665, 7.148, 20.073], [5.441, 4.955, 15.565], [0.571, 6.929, 12.141], [3.222, 3.699, 18.451], [0.484, 3.14, 21.862], [7.353, 2.669, 19.041], [10.897, 1.196, 18.076], [7.486, 8.383, 21.866], [9.232, 5.898, 23.626], [2.322, 10.97, 14.952], [9.442, 9.717, 19.846], [2.13, 7.272, 19.847], [5.735, 3.456, 23.679], [3.981, 5.855, 21.673], [0.56, 5.932, 19.513], [7.248, 4.488, 19.466], [7.482, 5.857, 21.671], [3.984, 3.133, 21.865], [5.733, 5.898, 23.629], [3.983, 4.605, 23.256], [9.236, 3.457, 23.682], [2.232, 2.022, 22.151], [0.7, 4.327, 11.77], [5.735, 8.707, 23.68], [7.485, 4.604, 23.254], [2.234, 5.899, 23.636], [3.092, 4.566, 14.846], [0.706, 9.231, 18.557], [7.823, 9.732, 13.591], [4.043, 7.892, 17.399], [3.644, 8.225, 12.776], [7.658, 8.246, 18.439], [9.438, 3.027, 16.34], [7.769, 0.813, 18.008], [9.668, 2.853, 13.973], [7.449, 3.829, 13.745], [1.101, 10.448, 11.234], [2.461, 10.166, 13.164], [9.655, 9.393, 16.711], [10.145, 4.282, 18.6], [5.538, 1.452, 15.841], [7.062, 6.1, 14.216], [0.652, 4.369, 14.692], [8.135, 0.931, 15.044], [2.081, 9.4, 16.322]]}, "notes_on_the_results": {"known_limit": "Where our DFT code holds a lanthanide's 4f shell in the core, it uses pslibrary's PAW files with an added f projector. That projector was set by agreement with VASP, so a repeat in VASP isn't wholly independent. "}, "run_times": ["melt and quench of 2 cells with the learned potential PET-MAD, 64 runs (163 atoms): 2,033 to 6,012 s each on 4 vCPUs (AMD EPYC, Intel Xeon).", "r²SCAN relaxation in our DFT code, 127 runs (163 atoms): 137 to 803 s each on 16 vCPUs (AMD EPYC, Intel Xeon).", "HSE06 single point in our DFT code, 4 runs (163 atoms): 498 to 912 s each on 16 vCPUs (AMD EPYC, Intel Xeon)."]}